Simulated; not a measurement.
{"formula": "Tl2LaPmS4", "space_group": "P2/m", "property": "orbital make-up of the electronic states", "method": {"name": "r²SCAN+rVV10, with Löwdin's projections of the states", "program": "our DFT code", "known_error": "In our tests on 61 crystals, our DFT code and VASP agreed within 0.05 eV on a centre and 1 point on a share nine times in ten, but another choice of orbitals often changes a share by 10 to 60% of itself, and typically moves a centre by 0.1 eV, or by 0.3 for an early metal's d and 0.7 for a metal's p."}, "notes": ["Our DFT code projects the states on free atoms' orbitals, made orthogonal by Löwdin's method, and our own script averages over energy, so counts and shares are approximate.", "A shell's centre is the mean energy of the middle 80% of its filled states, over all its element's atoms, and its marks are the means around their 10% and 90% points. Its count includes its share of the bonds, so a formally empty shell has one too.", "Energies are from the valence-band top, and states are counted down to −12 eV, or −17 for Tl 6s, Tl 6p, La 5d, Pm 5d and S 3p. A shell may have gaps between its marks, so its centre is a mean and needn't be a level. Weight in a distant band can pull a mark far out, and the centre too.", "The shares of the highest filled and the lowest empty state are means over any states that are degenerate with them. Those within 0.3 eV can differ, since a flatter band nearby can outweigh that state.", "The rest of the states lies in shells that aren't named, such as most elements' outer s, or in no orbital, as between the atoms. Most metals' empty p shells aren't projected on, so their neighbours' counts and shares take in part of that weight.", "The d shells of La and Pm are wide enough to take in part of the neighbours' states, so their weight in the filled states can be too high.", "The f shell of La is empty in the free atom, so its count is mixed in from other states, and its weight in the filled states depends much on the projection.", "r²SCAN puts the empty f levels of La too low, so their share of the lowest empty states can be too high.", "These states are calculated without spin–orbit coupling, which would split Tl 6p.", "The remaining notes are on the crystal's structure and ground state.", "Pm is calculated as trivalent, with its 4f electrons held in the core, so their moment and levels are left out. Its PAW file is pslibrary's, regenerated with an added f projector that was set by agreement with VASP.", "The gap in r²SCAN+rVV10 is typically 20 to 30% too narrow, by our tests.", "The ground state's values with spin–orbit coupling are our DFT code's without it, plus the changes that VASP finds in r²SCAN, since our DFT code can't add it with our PAW files that hold 4f electrons in the core."], "values": {"filled_shells": {"Tl 6s": {"electrons_per_atom": 1.9, "centre_eV": -4.34, "lower_mark_eV": -5.7, "upper_mark_eV": -1.1}, "Tl 6p": {"electrons_per_atom": 0.9, "centre_eV": null, "lower_mark_eV": null, "upper_mark_eV": -1.9}, "La 5d": {"electrons_per_atom": 1.7, "centre_eV": null, "lower_mark_eV": null, "upper_mark_eV": -1.4}, "La 4f": {"electrons_per_atom": 0.2, "centre_eV": -1.72, "lower_mark_eV": -4.7, "upper_mark_eV": -0.8}, "Pm 5d": {"electrons_per_atom": 1.8, "centre_eV": null, "lower_mark_eV": null, "upper_mark_eV": -1.4}, "S 3p": {"electrons_per_atom": 4.7, "centre_eV": -2.24, "lower_mark_eV": -3.8, "upper_mark_eV": -1.2}}, "shares_within_0.3_eV_of_the_valence_band_top_percent": {"S 3p": 71, "Tl 6s": 20, "La 4f": 4, "La 5d": 1, "Pm 5d": 1, "Tl 6p": 1, "the rest": 3}, "shares_within_0.3_eV_of_the_conduction_band_bottom_percent": {"Pm 5d": 38, "La 5d": 28, "S 3p": 12, "Tl 6p": 7, "La 4f": 5, "the rest": 10}, "shares_of_the_highest_filled_state_percent": {"S 3p": 73, "Tl 6s": 21, "La 4f": 5, "the rest": 2}, "shares_of_the_lowest_empty_state_percent": {"Pm 5d": 46, "La 5d": 32, "S 3p": 12, "the rest": 10}}, "structure": {"cell": {"a": 7.246, "b": 4.181, "c": 7.783, "beta": 108.05}, "sites": [["Tl", "1a", 0, 0, 0], ["Tl", "1e", 0.5, 0.5, 0], ["La", "1f", 0, 0.5, 0.5], ["Pm", "1g", 0.5, 0, 0.5], ["S", "2m", 0.2417, 0, 0.7079], ["S", "2n", 0.2699, 0.5, 0.2936]], "relaxed_in": "r²SCAN+rVV10", "starting_structure": "a calculated one from the Alexandria database"}, "ground_state": {"method": "r²SCAN+rVV10", "program": "our DFT code", "energy_above_hull_meV_per_atom": 7, "magnetic_order_without_4f_moments": "none"}, "notes_on_the_results": {"notes": ["Part of Tl 6p lies far down, among the s bands, which pull its lower mark down to −12.0 eV, and can pull its centre too, which comes out at −4.38 eV, so neither is given as a value.", "Part of La 5d lies far down, among the s bands, which pull its lower mark down to −12.0 eV, and can pull its centre too, which comes out at −3.64 eV, so neither is given as a value.", "Part of Pm 5d lies far down, among the s bands, which pull its lower mark down to −11.5 eV, and can pull its centre too, which comes out at −3.49 eV, so neither is given as a value."]}, "run_times": {"this_property": ["Our DFT code, r²SCAN+rVV10 single point with density of states (8 atoms, 96 k-points, 832-point k-mesh for the density of states): 21 s on 16 vCPUs (Intel Xeon)."]}}